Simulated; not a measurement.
{"formula": "SrLaPd2", "space_group": "Amm2", "property": "plasma frequency and Fermi velocity", "method": {"name": "r²SCAN", "program": "The DFT code and BoltzTraP2 26.3.1", "known_error": "In our tests on 28 metals, its plasma frequencies missed the measured ones by 13% in the median and were mostly too high, most of all in the magnets Fe and FeSn, at 1.7 and 2.6 times the measured."}, "notes": ["BoltzTraP2 interpolated the bands from 318 irreducible k-points. The sums over the Fermi surface are at 300 K, without spin–orbit coupling. The plasma frequency is Drude's, unscreened. All electrons are taken to have one mean free path λ, which isn't calculated. Correlations that make electrons heavier are left out."], "structure": {"cell": {"a": 4.565, "b": 4.048, "c": 11.432}, "sites": [["Sr", "2a", 0, 0, 0], ["La", "2b", 0.5, 0, 0.2703], ["Pd", "2a", 0, 0, 0.7239], ["Pd", "2b", 0.5, 0, 0.567]], "relaxed_in": "r²SCAN", "starting_structure": "a calculated one from the Open Quantum Materials Database"}, "values": {"plasma_frequency_eV": 3.95, "rms_fermi_velocity_1e5_m_per_s": 5.09, "resistivity_times_mean_free_path_1e-16_ohm_m2": 16.6, "lowest_plasma_frequency_eV": 3.4, "highest_plasma_frequency_eV": 4.38, "resistivity_times_mean_free_path_along_best_axis_1e-16_ohm_m2": 13.9, "resistivity_times_mean_free_path_along_worst_axis_1e-16_ohm_m2": 21.9}, "ground_state": {"method": "r²SCAN", "program": "dft", "energy_above_hull_meV_per_atom": 28, "magnetic_order": "none"}, "notes_on_the_results": {"notes": ["The plasma frequency is 4.38 eV along a, 4.02 along b and 3.40 along c, with a root mean square of 3.95. On their own k-mesh, these sums have 0.61 states per eV and atom at the Fermi level.", "The resistivity times λ is 13.9 × 10⁻¹⁶ Ω m² along a, 16.0 along b and 21.9 along c, with a harmonic mean of 16.6.", "The remaining notes are on the crystal's structure and ground state.", "The crystal lies 28 meV per atom above another structure of this formula, one built by analogy with a form of LaThPd₂, in space group P2_1/m."]}, "run_times": {"this_property": ["r²SCAN single point with band energies, 3 runs (4 atoms, 400 k-points): from 35 s (bands at 132 k-points) to 60 s (bands at 320 k-points) on 4 vCPUs (Intel Xeon), summing to 2.3 min.", "BoltzTraP2, band interpolation and Boltzmann transport, 2 runs (4 atoms, 3 bands): 4 s (132 irreducible k-points) and 4 s (318 irreducible k-points) on 4 vCPUs (AMD EPYC).", "Together these used 9.6 vCPU-minutes."]}}